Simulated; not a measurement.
{"material": "amorphous SiO₂ on monolayer MoTe₂", "family": "amorphous insulators on monolayer channels", "design": {"channel": "MoTe2", "host": "Si", "guest": null, "share": 0.2, "nitrogen": 0}, "what": "one periodic stack of amorphous SiO₂ and monolayer MoTe₂, with two interfaces", "formula": "Mo12H8O110Si53Te24", "method": "A stack is periodic, with one perfect trigonal prismatic sheet of 12 formula units between the two faces of a film of the insulator. The film was melted and quenched alone by the learned potential PET-MAD, with every mass set to 25 u, and four hydrogens on each face, which extra anions balance (two H₂O in an oxide). Restraints kept it within 21 Å, the anions apart, and each hydrogen on an anion near its face. That potential, with D3's dispersion, laid the sheet on the film and set the stack's height. Then r²SCAN+rVV10 relaxed its atoms for up to about eight steps at Γ, and r²SCAN at one other k-point lined up the sheet and the film's middle by the potentials at their atoms. The insulator's edges are medians over 6 cells of the glass alone, which PET-MAD quenched and r²SCAN relaxed. They are from PBE0 with 1/ε∞ of exact exchange, in one snapshot of PET-MAD's zero-point and 300 K vibrations. The sheet is cut from the 2H crystal, as r²SCAN+rVV10 relaxes that. Its edges are the free sheet's in HSE06, each moved as spin–orbit coupling moves r²SCAN's. The code is our DFT code, but for the crystal, the spin–orbit shifts and the glass's ε∞, which are VASP's.", "check_against_measurements": {"summary": "This method failed its check, against 20 barriers for holes by photoemission on MoS₂ and WS₂ of one or more layers. A change of insulator was 1.31 eV off (root mean square), where 0.5 was allowed and predicting no change gives 1.28. The values were 1.0 eV off, and the worst, one each of TiO₂ and ZnO, 2.5 eV. Three changes of channel on silica were 0.95 eV off, against 0.57. Six conduction edges by internal photoemission were from 0.4 eV too low to 1.4 eV too high. These figures are from before hydrogen was tethered to the anions in the melt. The channel's gap, which the barrier for electrons subtracts, is unchecked, as are the density, the permittivity and the bonds.", "properties": {}}, "caveats": ["The barriers rest on the dipoles of the film's faces, which the potential and the assumed amount of hydrogen set, and the standard errors leave that out. The potential feels no long-range field, and nothing keeps a film unpolarised. So a stack's barriers are for the film's middle, between faces whose own can differ by 2 eV. An insulator that is grown on a sheet may meet it quite differently, and its screening of the sheet's gap isn't included.", "A stack has a gap if r²SCAN gives it over 0.3 eV at its one k-point. The others are averaged in, and the mean is unsound if they are the majority.", "By our own rule, a cell is partly crystallised if its cations' strongest Bragg peak is over half a perfect crystal's. Glassy ones have 0.15 to 0.4 of it, and some lie between.", "The hybrid's gaps of these glasses can miss those of real films by about 2 eV either way. Silica's is 9.9 eV against a measured 8.9 (Afanas'ev and Stesmans, 2000).", "The quick quench leaves defects in some films, such as molecules of water, or silicon with under four anions."], "against_photoemission": "In this design's estimate for four sheets, against channels of more than one layer, the insulator's conduction edge over the channel's valence edge is 0.44 eV below one group's measured value.", "this_stack": {"electron_barrier_ev": 1.537, "hole_barrier_ev": 6.92, "r2scan_gap_at_one_k_point_ev": 1.517}, "mean_of_all_stacks": {"electron_barrier_ev": 2.482, "hole_barrier_ev": 5.974, "percent_with_a_gap": 100.0}, "partly_crystallised": false, "strongest_bragg_peak_of_the_cations": 0.146, "closest_pair_across_without_hydrogen": {"atoms": "Te–O", "angstrom": 2.99}, "hydrogens_on_no_anion": 0, "oxygens_with_two_or_more_hydrogens": 0, "silicons_with_under_four_anions": 0, "quench_ps": 13.8, "structure_from_learned_potential": {"lattice_angstrom": [[12.271, 0.0, 0.0], [-6.135, 10.627, 0.0], [0.0, 0.0, 28.612]], "sites_fractional": [["Mo", 0.1849, 0.696, 0.061], ["Te", 0.8481, 0.3623, 0.9985], ["Te", 0.8493, 0.3621, 0.1242], ["Mo", 0.3485, 0.0277, 0.0627], ["Te", 0.0162, 0.6955, 0.9988], ["Te", 0.0194, 0.6958, 0.1232], ["Mo", 0.1829, 0.1946, 0.0615], ["Te", 0.8491, 0.861, 0.9989], ["Te", 0.8511, 0.8662, 0.1241], ["Mo", 0.3501, 0.5285, 0.0616], ["Te", 0.0172, 0.1961, 0.9982], ["Te", 0.0159, 0.1957, 0.1235], ["Mo", 0.5155, 0.8619, 0.062], ["Te", 0.1837, 0.5284, 0.9982], ["Te", 0.1828, 0.5286, 0.1238], ["Mo", 0.5135, 0.3592, 0.0617], ["Te", 0.1831, 0.0277, 0.999], ["Te", 0.1833, 0.0285, 0.1258], ["Mo", 0.6822, 0.698, 0.0627], ["Te", 0.3496, 0.3617, 0.9986], ["Te", 0.3482, 0.3607, 0.1245], ["Mo", 0.85, 0.03, 0.0606], ["Te", 0.5166, 0.696, 0.9989], ["Te", 0.5145, 0.6957, 0.1254], ["Mo", 0.6818, 0.1956, 0.0617], ["Te", 0.3507, 0.8629, 0.9992], ["Te", 0.3486, 0.8621, 0.1255], ["Mo", 0.8499, 0.5289, 0.0616], ["Te", 0.5139, 0.1931, 0.9992], ["Te", 0.5144, 0.1934, 0.1256], ["Mo", 0.017, 0.863, 0.0618], ["Te", 0.6822, 0.5319, 0.0009], ["Te", 0.6799, 0.5261, 0.1233], ["Mo", 0.0158, 0.3624, 0.0609], ["Te", 0.6814, 0.0285, 0.9987], ["Te", 0.6839, 0.0299, 0.1237], ["O", 0.409, 0.1988, 0.4325], ["O", 0.6535, 0.3424, 0.7042], ["O", 0.8151, 0.8861, 0.5172], ["Si", 0.533, 0.6247, 0.3038], ["O", 0.2749, 0.3944, 0.7999], ["O", 0.727, 0.1698, 0.7309], ["Si", 0.7822, 0.5943, 0.556], ["O", 0.5466, 0.2207, 0.363], ["O", 0.7981, 0.5367, 0.7539], ["O", 0.5496, 0.3282, 0.2846], ["O", 0.6692, 0.5773, 0.8494], ["O", 0.3227, 0.9859, 0.2159], ["O", 0.7394, 0.6542, 0.5973], ["O", 0.6839, 0.6809, 0.2978], ["Si", 0.7362, 0.0415, 0.73], ["O", 0.2984, 0.2609, 0.2643], ["O", 0.6131, 0.9878, 0.304], ["O", 0.0804, 0.6707, 0.639], ["Si", 0.4034, 0.3929, 0.8039], ["O", 0.8565, 0.6919, 0.2013], ["Si", 0.0812, 0.0124, 0.5672], ["O", 0.4058, 0.8421, 0.5342], ["O", 0.2992, 0.8667, 0.7886], ["O", 0.196, 0.4818, 0.4513], ["Si", 0.5475, 0.9463, 0.3974], ["O", 0.9506, 0.3152, 0.4659], ["O", 0.054, 0.3604, 0.2934], ["O", 0.1993, 0.4032, 0.7136], ["Si", 0.7346, 0.6901, 0.6515], ["Si", 0.5499, 0.7003, 0.4014], ["O", 0.0467, 0.9272, 0.5194], ["O", 0.0293, 0.5285, 0.4199], ["Si", 0.8201, 0.7687, 0.3962], ["Si", 0.8929, 0.8208, 0.8032], ["Si", 0.6486, 0.185, 0.5387], ["O", 0.913, 0.8418, 0.44], ["Si", 0.4393, 0.1463, 0.4784], ["Si", 0.7179, 0.1158, 0.3301], ["O", 0.8811, 0.0818, 0.7306], ["Si", 0.0911, 0.5085, 0.812], ["O", 0.5449, 0.9035, 0.2193], ["O", 0.9185, 0.8535, 0.2714], ["O", 0.7524, 0.7382, 0.7805], ["O", 0.0527, 0.9169, 0.61], ["Si", 0.9057, 0.8357, 0.4964], ["O", 0.4052, 0.986, 0.6013], ["Si", 0.6197, 0.2004, 0.7143], ["O", 0.3818, 0.2889, 0.3491], ["O", 0.4352, 0.6495, 0.4386], ["O", 0.8893, 0.8532, 0.8581], ["O", 0.0315, 0.6468, 0.7296], ["O", 0.088, 0.8064, 0.2372], ["O", 0.5121, 0.1483, 0.7536], ["O", 0.1725, 0.0228, 0.2801], ["O", 0.2429, 0.6293, 0.3798], ["O", 0.7587, 0.9572, 0.597], ["Si", 0.3883, 0.8769, 0.4812], ["O", 0.4966, 0.9106, 0.8376], ["Si", 0.3006, 0.7534, 0.7591], ["Si", 0.0484, 0.3692, 0.6058], ["O", 0.7949, 0.286, 0.5372], ["O", 0.0374, 0.0262, 0.6883], ["O", 0.4164, 0.0866, 0.8341], ["Si", 0.1126, 0.6384, 0.3805], ["Si", 0.4835, 0.9249, 0.5776], ["O", 0.4376, 0.3543, 0.591], ["Si", 0.1562, 0.3388, 0.765], ["O", 0.5718, 0.2325, 0.5802], ["O", 0.0708, 0.137, 0.2311], ["O", 0.3549, 0.9927, 0.4832], ["O", 0.6775, 0.7026, 0.418], ["Si", 0.1764, 0.3513, 0.661], ["O", 0.416, 0.9149, 0.3733], ["O", 0.8578, 0.6701, 0.374], ["O", 0.429, 0.2403, 0.5166], ["Si", 0.0539, 0.4096, 0.4284], ["O", 0.6124, 0.0506, 0.5599], ["O", 0.5848, 0.8403, 0.385], ["O", 0.2974, 0.8775, 0.8825], ["O", 0.4417, 0.7747, 0.7604], ["O", 0.9889, 0.0699, 0.5689], ["Si", 0.3144, 0.2314, 0.6138], ["O", 0.8931, 0.5707, 0.5745], ["Si", 0.5259, 0.3356, 0.5546], ["O", 0.6422, 0.4005, 0.9091], ["O", 0.5999, 0.3271, 0.823], ["O", 0.962, 0.7382, 0.8007], ["Si", 0.9981, 0.0604, 0.738], ["O", 0.7512, 0.4421, 0.341], ["O", 0.8761, 0.6245, 0.2822], ["O", 0.445, 0.3913, 0.8585], ["O", 0.9695, 0.5277, 0.8086], ["O", 0.8379, 0.1085, 0.5186], ["Si", 0.4239, 0.341, 0.2951], ["O", 0.7406, 0.9026, 0.2675], ["O", 0.6653, 0.083, 0.3839], ["O", 0.0437, 0.3247, 0.3829], ["O", 0.0585, 0.3752, 0.788], ["O", 0.9699, 0.9491, 0.7741], ["Si", 0.8729, 0.5806, 0.3354], ["Si", 0.7417, 0.4922, 0.7022], ["O", 0.846, 0.5203, 0.6632], ["Si", 0.2219, 0.9318, 0.2555], ["O", 0.2086, 0.6204, 0.7838], ["O", 0.4613, 0.4848, 0.2827], ["O", 0.1987, 0.4566, 0.6204], ["Si", 0.3792, 0.9384, 0.8352], ["Si", 0.6406, 0.3082, 0.3218], ["O", 0.5735, 0.7394, 0.8263], ["O", 0.8397, 0.6884, 0.5122], ["Si", 0.1574, 0.1454, 0.2764], ["O", 0.2626, 0.7623, 0.7053], ["Si", 0.9423, 0.7458, 0.2487], ["Si", 0.4765, 0.1227, 0.6247], ["O", 0.6509, 0.7569, 0.6534], ["O", 0.1264, 0.5061, 0.8664], ["O", 0.5212, 0.9372, 0.4535], ["O", 0.0929, 0.176, 0.3219], ["Si", 0.9064, 0.2605, 0.5172], ["O", 0.5855, 0.1817, 0.4892], ["O", 0.3786, 0.1626, 0.642], ["O", 0.963, 0.4296, 0.6174], ["O", 0.863, 0.1482, 0.3292], ["Si", 0.5476, 0.8438, 0.8008], ["O", 0.2552, 0.2811, 0.6517], ["Si", 0.2851, 0.9048, 0.356], ["O", 0.2878, 0.7401, 0.4604], ["O", 0.6694, 0.5646, 0.684], ["Si", 0.4784, 0.206, 0.7984], ["O", 0.3905, 0.2641, 0.7815], ["Si", 0.02, 0.8986, 0.665], ["O", 0.6552, 0.459, 0.5411], ["O", 0.8292, 0.8637, 0.3539], ["O", 0.6733, 0.9682, 0.6821], ["Si", 0.9401, 0.6134, 0.774], ["O", 0.2643, 0.8776, 0.301], ["Si", 0.0146, 0.2508, 0.3325], ["O", 0.0247, 0.3239, 0.5524], ["Si", 0.6258, 0.6455, 0.8093], ["Si", 0.597, 0.8795, 0.268], ["O", 0.5689, 0.1284, 0.6645], ["Si", 0.7943, 0.8289, 0.2989], ["O", 0.1671, 0.7906, 0.3847], ["Si", 0.5931, 0.4264, 0.8603], ["O", 0.7082, 0.2302, 0.3052], ["Si", 0.1254, 0.7377, 0.6898], ["O", 0.4934, 0.6049, 0.358], ["O", 0.5188, 0.8482, 0.6137], ["O", 0.2986, 0.0416, 0.3664], ["O", 0.0271, 0.2626, 0.6457], ["O", 0.876, 0.784, 0.6711], ["Si", 0.6534, 0.8835, 0.6368], ["Si", 0.4049, 0.1856, 0.3763], ["Si", 0.2929, 0.6242, 0.433], ["O", 0.1071, 0.1908, 0.7594], ["O", 0.5054, 0.7311, 0.2818], ["O", 0.2211, 0.1341, 0.5747], ["O", 0.5156, 0.5245, 0.7811], ["Si", 0.9478, 0.5506, 0.623], ["O", 0.1189, 0.8659, 0.6894], ["O", 0.0093, 0.5899, 0.3392], ["O", 0.6724, 0.9544, 0.7758], ["Si", 0.8453, 0.004, 0.5507], ["H", 0.0575, 0.3355, 0.2618], ["H", 0.4877, 0.9369, 0.2223], ["H", 0.7755, 0.6211, 0.209], ["H", 0.9882, 0.0633, 0.2313], ["H", 0.2421, 0.9084, 0.8913], ["H", 0.1491, 0.5818, 0.8837], ["H", 0.6479, 0.3251, 0.9089], ["H", 0.8806, 0.9253, 0.8646]]}, "structure_after_r2scan": {"lattice_angstrom": [[12.271, 0.0, 0.0], [-6.135, 10.627, 0.0], [0.0, 0.0, 28.612]], "sites_fractional": [["Mo", 0.2038, 0.7433, 0.057], ["Te", 0.867, 0.4087, 0.9948], ["Te", 0.8686, 0.4106, 0.1214], ["Mo", 0.3656, 0.0723, 0.0593], ["Te", 0.0347, 0.7428, 0.9948], ["Te", 0.0383, 0.7415, 0.1194], ["Mo", 0.2012, 0.2437, 0.0583], ["Te", 0.8682, 0.9103, 0.9952], ["Te", 0.8686, 0.9112, 0.1219], ["Mo", 0.3693, 0.5746, 0.0575], ["Te", 0.0345, 0.2425, 0.995], ["Te", 0.0346, 0.2441, 0.1211], ["Mo", 0.5333, 0.9086, 0.0584], ["Te", 0.2018, 0.5749, 0.9949], ["Te", 0.2021, 0.5757, 0.1199], ["Mo", 0.5291, 0.4055, 0.0574], ["Te", 0.2002, 0.0751, 0.9962], ["Te", 0.1998, 0.0751, 0.1218], ["Mo", 0.7014, 0.747, 0.0586], ["Te", 0.3662, 0.4075, 0.994], ["Te", 0.3669, 0.4086, 0.1214], ["Mo", 0.8694, 0.0766, 0.0583], ["Te", 0.5351, 0.7438, 0.9951], ["Te", 0.5332, 0.742, 0.1214], ["Mo", 0.7023, 0.2437, 0.0587], ["Te", 0.3694, 0.9104, 0.9955], ["Te", 0.3665, 0.9069, 0.1221], ["Mo", 0.8688, 0.5753, 0.0576], ["Te", 0.5314, 0.2375, 0.9972], ["Te", 0.5328, 0.2411, 0.1216], ["Mo", 0.0329, 0.9083, 0.0584], ["Te", 0.6999, 0.5789, 0.9966], ["Te", 0.6963, 0.5724, 0.1181], ["Mo", 0.033, 0.4086, 0.0576], ["Te", 0.7018, 0.0763, 0.996], ["Te", 0.7017, 0.0759, 0.1212], ["O", 0.4109, 0.1948, 0.4341], ["O", 0.6484, 0.3308, 0.7023], ["O", 0.8084, 0.8738, 0.5166], ["Si", 0.5275, 0.6157, 0.3029], ["O", 0.2744, 0.3835, 0.8003], ["O", 0.7273, 0.1629, 0.7292], ["Si", 0.7772, 0.5831, 0.5564], ["O", 0.5431, 0.2131, 0.3639], ["O", 0.7961, 0.5209, 0.7538], ["O", 0.5401, 0.3131, 0.2849], ["O", 0.6737, 0.5725, 0.8441], ["O", 0.3437, 0.9819, 0.2304], ["O", 0.735, 0.6429, 0.5979], ["O", 0.6789, 0.6735, 0.2978], ["Si", 0.7364, 0.0347, 0.7296], ["O", 0.289, 0.2527, 0.2658], ["O", 0.604, 0.9723, 0.3087], ["O", 0.0769, 0.6626, 0.6383], ["Si", 0.4045, 0.3843, 0.8041], ["O", 0.8688, 0.7066, 0.1999], ["Si", 0.0745, 0.9987, 0.5674], ["O", 0.3987, 0.8296, 0.5362], ["O", 0.2967, 0.8578, 0.7869], ["O", 0.1873, 0.47, 0.4524], ["Si", 0.5419, 0.9356, 0.4003], ["O", 0.9435, 0.3042, 0.4676], ["O", 0.0413, 0.3465, 0.295], ["O", 0.2039, 0.3997, 0.7135], ["Si", 0.7303, 0.6792, 0.6521], ["Si", 0.5424, 0.6881, 0.4015], ["O", 0.0389, 0.9145, 0.5194], ["O", 0.0194, 0.5155, 0.4214], ["Si", 0.8112, 0.7576, 0.3955], ["Si", 0.8871, 0.8112, 0.8005], ["Si", 0.643, 0.1726, 0.5407], ["O", 0.9055, 0.8292, 0.4396], ["Si", 0.4356, 0.1354, 0.4793], ["Si", 0.7095, 0.1026, 0.3326], ["O", 0.8813, 0.0756, 0.7303], ["Si", 0.0932, 0.5013, 0.8119], ["O", 0.5319, 0.9031, 0.2227], ["O", 0.9157, 0.8512, 0.2739], ["O", 0.7493, 0.7296, 0.7753], ["O", 0.0495, 0.9031, 0.6099], ["Si", 0.8986, 0.8231, 0.4958], ["O", 0.3969, 0.9739, 0.6023], ["Si", 0.6166, 0.1902, 0.7145], ["O", 0.3763, 0.2781, 0.3499], ["O", 0.4267, 0.634, 0.4386], ["O", 0.8658, 0.8361, 0.8541], ["O", 0.0276, 0.6336, 0.7284], ["O", 0.092, 0.8108, 0.2396], ["O", 0.5125, 0.1397, 0.7547], ["O", 0.1752, 0.0176, 0.2862], ["O", 0.2328, 0.6182, 0.3814], ["O", 0.7481, 0.9403, 0.5962], ["Si", 0.3843, 0.8648, 0.4827], ["O", 0.4938, 0.9016, 0.8355], ["Si", 0.3, 0.7454, 0.7579], ["Si", 0.0458, 0.3598, 0.6064], ["O", 0.7896, 0.2727, 0.54], ["O", 0.0341, 0.017, 0.6869], ["O", 0.4158, 0.0759, 0.8347], ["Si", 0.1027, 0.6281, 0.3829], ["Si", 0.4757, 0.9123, 0.5795], ["O", 0.4317, 0.3425, 0.5918], ["Si", 0.1579, 0.3325, 0.7647], ["O", 0.5663, 0.2207, 0.582], ["O", 0.0623, 0.1197, 0.2339], ["O", 0.3515, 0.9817, 0.4839], ["O", 0.6696, 0.6898, 0.4187], ["Si", 0.1753, 0.3444, 0.6616], ["O", 0.4061, 0.9022, 0.3798], ["O", 0.8489, 0.6595, 0.3734], ["O", 0.4227, 0.2253, 0.5187], ["Si", 0.0454, 0.3976, 0.4293], ["O", 0.6053, 0.0383, 0.5621], ["O", 0.5779, 0.8293, 0.3874], ["O", 0.2777, 0.8554, 0.8769], ["O", 0.4422, 0.7696, 0.7577], ["O", 0.9798, 0.0534, 0.5707], ["Si", 0.3076, 0.2193, 0.614], ["O", 0.8897, 0.5613, 0.5741], ["Si", 0.5203, 0.3233, 0.5557], ["O", 0.6622, 0.4173, 0.9073], ["O", 0.6002, 0.3183, 0.8233], ["O", 0.9579, 0.73, 0.7974], ["Si", 0.9978, 0.0531, 0.737], ["O", 0.746, 0.4341, 0.3379], ["O", 0.8774, 0.6241, 0.2813], ["O", 0.4513, 0.3889, 0.8579], ["O", 0.9728, 0.5227, 0.8088], ["O", 0.8323, 0.0963, 0.5196], ["Si", 0.4168, 0.3295, 0.2953], ["O", 0.7308, 0.8941, 0.2677], ["O", 0.6581, 0.0733, 0.3869], ["O", 0.0353, 0.3124, 0.3843], ["O", 0.0589, 0.3685, 0.7864], ["O", 0.9699, 0.9414, 0.7727], ["Si", 0.8671, 0.5739, 0.3336], ["Si", 0.7385, 0.4805, 0.7021], ["O", 0.8419, 0.5103, 0.6624], ["Si", 0.2254, 0.9254, 0.2623], ["O", 0.2099, 0.612, 0.7827], ["O", 0.458, 0.4745, 0.2832], ["O", 0.1965, 0.4468, 0.62], ["Si", 0.3735, 0.9263, 0.8345], ["Si", 0.6343, 0.297, 0.3213], ["O", 0.5708, 0.7294, 0.8227], ["O", 0.8318, 0.676, 0.5122], ["Si", 0.1507, 0.1333, 0.2786], ["O", 0.2597, 0.752, 0.704], ["Si", 0.9452, 0.7489, 0.2488], ["Si", 0.469, 0.1099, 0.6261], ["O", 0.6449, 0.7445, 0.6539], ["O", 0.1287, 0.4906, 0.865], ["O", 0.5199, 0.9253, 0.4571], ["O", 0.0864, 0.1656, 0.3243], ["Si", 0.9005, 0.2481, 0.5186], ["O", 0.5816, 0.1714, 0.4912], ["O", 0.3709, 0.1501, 0.6425], ["O", 0.9617, 0.422, 0.6168], ["O", 0.8544, 0.134, 0.3322], ["Si", 0.546, 0.836, 0.7992], ["O", 0.2488, 0.2692, 0.6518], ["Si", 0.2746, 0.8922, 0.3626], ["O", 0.2836, 0.7275, 0.4626], ["O", 0.6671, 0.5544, 0.6848], ["Si", 0.4783, 0.1966, 0.7999], ["O", 0.3897, 0.2537, 0.7825], ["Si", 0.0165, 0.888, 0.665], ["O", 0.6503, 0.4463, 0.5425], ["O", 0.8182, 0.8541, 0.3547], ["O", 0.6742, 0.9605, 0.6817], ["Si", 0.9386, 0.6032, 0.7736], ["O", 0.2451, 0.856, 0.3091], ["Si", 0.0057, 0.2373, 0.3337], ["O", 0.0196, 0.3095, 0.5536], ["Si", 0.6243, 0.6372, 0.8056], ["Si", 0.5862, 0.8713, 0.2683], ["O", 0.5607, 0.1139, 0.6656], ["Si", 0.7869, 0.8226, 0.2987], ["O", 0.1568, 0.7786, 0.3923], ["Si", 0.5999, 0.4242, 0.8593], ["O", 0.7018, 0.2172, 0.3069], ["Si", 0.1221, 0.7273, 0.6896], ["O", 0.4875, 0.5963, 0.3573], ["O", 0.5106, 0.8363, 0.6161], ["O", 0.294, 0.0317, 0.372], ["O", 0.0246, 0.2564, 0.6476], ["O", 0.8721, 0.7743, 0.6709], ["Si", 0.6467, 0.8708, 0.6375], ["Si", 0.4015, 0.1774, 0.3777], ["Si", 0.2855, 0.612, 0.4338], ["O", 0.1085, 0.1848, 0.7566], ["O", 0.498, 0.7208, 0.2813], ["O", 0.2136, 0.1221, 0.5749], ["O", 0.5125, 0.514, 0.7785], ["Si", 0.9447, 0.5419, 0.6227], ["O", 0.1143, 0.855, 0.6901], ["O", 0.0029, 0.5829, 0.3408], ["O", 0.6717, 0.9477, 0.7748], ["Si", 0.8376, 0.9895, 0.5509], ["H", 0.0448, 0.3252, 0.2629], ["H", 0.4702, 0.9329, 0.2264], ["H", 0.7843, 0.6356, 0.2016], ["H", 0.985, 0.0407, 0.2308], ["H", 0.2999, 0.8886, 0.9084], ["H", 0.1452, 0.554, 0.8881], ["H", 0.6332, 0.3353, 0.9212], ["H", 0.9146, 0.9158, 0.8693]]}, "definitions": "The barrier for holes is the channel's valence edge less the insulator's, and that for electrons is the insulator's conduction edge less the channel's. By our own rule, the glass's valence edge passes over one filled level for every 20 anions, which in oxides usually puts it 0.2 to 0.7 eV under the highest, and with nitrogen can put it further. Its conduction edge passes over up to as many empty levels that are spread over fewer than ten atoms.", "run_times": ["r²SCAN and HSE06 on the channel in our DFT code, 2 runs (3 to 12 atoms): 17 to 235 s each on 16 vCPUs (AMD EPYC, Intel Xeon).", "melt, quench and vibrations of the glass with PET-MAD, 6 runs (117 atoms): 2,438 to 2,602 s each on 4 vCPUs (AMD EPYC).", "r²SCAN relaxation of the glass in our DFT code, 6 runs (117 atoms): 114 to 294 s each on 16 vCPUs (AMD EPYC, Intel Xeon).", "levels of the glass in our DFT code, once with HSE06 and twice with dielectric-dependent PBE0, 6 runs (117 atoms): 205 to 374 s each on 16 vCPUs (AMD EPYC, Intel Xeon).", "melt and quench of the film with PET-MAD, 16 runs (171 atoms): 975 to 2,880 s each on 4 vCPUs (AMD EPYC, Intel Xeon).", "relaxation of the sheet on the film with PET-MAD and D3, 16 runs (207 atoms): 153 to 1,150 s each on 4 vCPUs (AMD EPYC, Intel Xeon).", "r²SCAN+rVV10 relaxation of the stack in our DFT code, 16 runs (207 atoms): 90 to 247 s each on 16 vCPUs (AMD EPYC, Intel Xeon)."]}